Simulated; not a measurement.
{"formula": "CeCrB4", "space_group": "Pbam", "property": "altermagnetism and spin splitting", "method": {"name": "r²SCAN", "program": "dft", "known_error": "Its classing of a given order agreed with a second analysis for all 137 antiferromagnets in our tests, so it is as sure as the calculated order and structure."}, "notes": ["In the calculated order, spins are opposed in all of the Cr–Cr pairs at 2.47 Å and in none at 3.55 Å. The real crystal's pattern can be another.", "The remaining notes are on the crystal's structure and ground state.", "r²SCAN leaves the 4f electron of trivalent Ce at the Fermi level, which can make an insulator a metal. A partly filled 4f shell has several states in r²SCAN, and a calculation can end in one that is up to 0.1 eV per atom above the lowest.", "r²SCAN can give a metal moments that are too large, or that the real one lacks, and can choose the wrong order."], "values": {"is_altermagnet": false, "largest_spin_moment_within_a_sphere_μB": 1.61, "best_other_order_less_best_altermagnet_meV_per_magnetic_atom": -10}, "structure": {"cell": {"a": 5.99, "b": 11.583, "c": 3.55}, "sites": [["Ce", "4g", 0.1227, 0.1514, 0], ["Cr", "4g", 0.1265, 0.4157, 0], ["B", "4h", 0.0272, 0.6896, 0.5], ["B", "4h", 0.1124, 0.5457, 0.5], ["B", "4h", 0.1395, 0.9675, 0.5], ["B", "4h", 0.2199, 0.816, 0.5]], "relaxed_in": "r²SCAN", "starting_structure": "a calculated one from the Materials Project"}, "ground_state": {"method": "r²SCAN", "program": "dft", "energy_above_hull_meV_per_atom": 0, "magnetic_order": "antiferromagnetic"}, "notes_on_the_results": {"notes": ["It isn't an altermagnet, since an inversion takes one spin's atoms to the other's, which makes the two spins' bands the same at every k-point. Of the orders that were searched, the best altermagnet lies 10 meV per Cr higher."]}}